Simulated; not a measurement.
{"formula": "TlAgSe", "space_group": "Pnma", "property": "Seebeck coefficient against doping and temperature", "of": {"carriers": "electrons"}, "method": {"name": "Boltzmann equation at a constant relaxation time, on HSE06's bands with spin–orbit coupling, as our own script fitted them to its levels and r²SCAN's", "program": "The DFT code and BoltzTraP2 26.3.1", "known_error": "In our tests on 16 doped crystals with gaps under 1 eV in r²SCAN, it missed 66 measured coefficients by 20 μV/K in the median, and nine in ten by under 70. Our checks add no k-points between the lines that a note describes, so a value can occasionally be off by several times what they show, above all where many bands cross near an edge, as in a supercell."}, "notes": ["Each mass is that of one parabolic band with as many electrons and the same conductivity or Seebeck coefficient. Those are of the electrons alone, and count the undoped crystal's own among them.", "The values without an axis are for grains of all orientations side by side.", "While one sign of carrier conducts, the coefficient depends on how the relaxation time changes with energy, and not on its length. The second set of values has scattering in proportion to the density of states, which in doped crystals missed measurements by more, nearly always falling short, and sometimes had the wrong sign.", "Doping only moves the Fermi level in the static crystal's bands, which is crude at 10²¹ per cm³. Phonon drag and polarons are left out, and whether the crystal can be so doped or so heated isn't calculated.", "The remaining notes are on the crystal's structure and ground state.", "r²SCAN puts Cu's and Ag's filled d levels too high, so such a compound's gap is typically 0.6 to 1.1 eV too narrow, and can close.", "With spin–orbit coupling a gap in r²SCAN is usually too narrow, so it needn't be nearer the real one than the gap without."], "caution": "Some of these results are doubtful; see the notes after them.", "structure": {"cell": {"a": 8.419, "b": 4.67, "c": 7.559}, "sites": [["Tl", "4c", 0.0035, 0.25, 0.181], ["Ag", "4c", 0.3268, 0.25, 0.9155], ["Se", "4c", 0.1812, 0.25, 0.6016]], "relaxed_in": "r²SCAN", "starting_structure": "a calculated one from the Materials Project"}, "values": {"net_doping_per_cm3": [1e+18, 1e+19, 1e+20, 1e+21], "seebeck_coefficient_microvolt_per_K": {"300 K": [-402, -218, -91, -41], "600 K": [-526, -332, -164, -74], "900 K": [-564, -406, -225, -101]}, "seebeck_coefficient_with_scattering_by_density_of_states_microvolt_per_K": {"300 K": [-330, -143, -42, -5], "600 K": [-432, -239, -84, -8], "900 K": [-488, -304, -127, -21]}, "seebeck_coefficient_by_axis_microvolt_per_K": {"a": {"300 K": [-390, -205, -81, -36], "600 K": [-505, -312, -146, -66], "900 K": [-537, -383, -204, -93]}, "b": {"300 K": [-420, -237, -98, -39], "600 K": [-542, -347, -172, -68], "900 K": [-573, -414, -229, -93]}, "c": {"300 K": [-400, -218, -93, -47], "600 K": [-531, -338, -174, -87], "900 K": [-584, -422, -243, -117]}}, "conductivity_over_relaxation_time_1e18_per_ohm_m_s": {"300 K": [0.11, 1.1, 9.8, 66], "600 K": [0.098, 0.97, 9.1, 64], "900 K": [0.093, 0.86, 8.2, 61]}, "conductivity_over_relaxation_time_by_axis_1e18_per_ohm_m_s": {"a": {"300 K": [0.14, 1.3, 10, 50], "600 K": [0.11, 1.1, 9.2, 50], "900 K": [0.095, 0.87, 7.8, 48]}, "b": {"300 K": [0.1, 1.0, 12, 84], "600 K": [0.11, 1.1, 11, 79], "900 K": [0.11, 1.0, 9.9, 74]}, "c": {"300 K": [0.082, 0.81, 7.5, 63], "600 K": [0.076, 0.76, 7.2, 62], "900 K": [0.076, 0.71, 6.8, 60]}}, "undoped_seebeck_coefficient_microvolt_per_K": {"600 K": -321, "900 K": -224}, "undoped_seebeck_coefficient_with_scattering_by_density_of_states_microvolt_per_K": {"600 K": -741, "900 K": -492}, "undoped_seebeck_coefficient_by_axis_microvolt_per_K": {"a": {"600 K": -299, "900 K": -163}, "b": {"600 K": -300, "900 K": -235}, "c": {"600 K": -388, "900 K": -290}}, "undoped_conductivity_over_relaxation_time_1e18_per_ohm_m_s": {"600 K": 0.0006, "900 K": 0.029}, "undoped_conductivity_over_relaxation_time_by_axis_1e18_per_ohm_m_s": {"a": {"600 K": 0.00068, "900 K": 0.031}, "b": {"600 K": 0.00068, "900 K": 0.034}, "c": {"600 K": 0.00045, "900 K": 0.023}}, "undoped_carriers_of_each_sign_per_cm3": {"600 K": 4200000000000000.0, "900 K": 2.3e+17}, "fermi_level_above_the_conduction_band_bottom_eV": {"300 K": [-0.05, 0.02, 0.14, 0.39], "600 K": [-0.17, -0.05, 0.11, 0.38], "900 K": [-0.32, -0.14, 0.06, 0.36]}, "conductivity_mass_in_electron_masses": {"300 K": [0.26, 0.27, 0.29, 0.43], "600 K": [0.29, 0.29, 0.31, 0.44], "900 K": [0.32, 0.33, 0.34, 0.47]}, "seebeck_mass_in_electron_masses": {"300 K": [0.49, 0.52, 0.69, 1.4], "600 K": [0.64, 0.66, 0.75, 1.3], "900 K": [0.78, 0.79, 0.85, 1.2]}, "highest_power_factor_over_relaxation_time_1e10_W_per_m_K2_s": {"300 K": 11, "600 K": 34, "900 K": 62}, "doping_at_that_power_factor_per_cm3": {"300 K": 1e+21, "600 K": 1e+21, "900 K": 9e+20}, "seebeck_coefficient_at_that_power_factor_microvolt_per_K": {"300 K": -41, "600 K": -74, "900 K": -106}, "with_a_coefficient_of_at_least_100_microvolt_per_K": {"highest_power_factor_over_relaxation_time_1e10_W_per_m_K2_s": {"300 K": 8.1, "600 K": 29}, "doping_at_that_power_factor_per_cm3": {"300 K": 8e+19, "600 K": 4e+20}, "seebeck_coefficient_at_that_power_factor_microvolt_per_K": {"300 K": -101, "600 K": -100}}, "gap_of_these_bands_eV": 0.99}, "ground_state": {"method": "r²SCAN", "program": "dft", "energy_above_hull_meV_per_atom": 0, "magnetic_order": "none"}, "notes_on_the_results": {"notes": ["The bands are r²SCAN's, corrected by a fit to HSE06's own levels at 38 k-points. Near the edges the fit misses a point that is left out of it by about 7 meV, on average.", "The bands have a gap of 0.99 eV, against a gap of 0.75 eV in r²SCAN with spin–orbit coupling. HSE06 was made self-consistent on a thin k-mesh, which can widen a narrow gap by about 0.05 eV.", "Within 0.3 eV of their bottom, the conduction bands have minima at a point near k = (0, 0.5, 0.46) (2 valleys) and at a point near k = (0.25, 0, 0) (2 valleys, 0.07 eV higher). Here k is in the reciprocal axes of the conventional cell. Valleys with a barrier of under 15 meV between them count as one. Where two bands cross, the interpolation can make the crossing look like a valley.", "The sums count the calculated bands' states within 1.2 eV of the band edges, with BoltzTraP2's limit on the Fermi function's argument (fd._FD_XMAX) set to 60. For the second set, our script finds the mean squared velocity at each energy in bins of 0.005 meV, on up to eight randomly shifted k-meshes.", "BoltzTraP2 interpolated the bands from 1,040 k-points that symmetry leaves distinct, and misses further points near the edges by about 2 meV. The crystal's lattice planes lie up to 8.4 Å apart, so each k-point near a band edge was put on a line of 12 across the zone, at right angles to those planes. As a check, the sums were repeated with lines of half as many, and with a Fourier series that is smoother from one line to the next, each time with other random shifts. That changes the given tables of Seebeck coefficients and conductivities by 3% or less, with a coefficient's size taken as at least 86 μV/K and at most 500.", "The undoped crystal's own electrons and holes change the coefficient by 10 μV/K or more up to 10¹⁸ per cm³ at 900 K, and the second set's often at heavier doping and lower temperature too. Those values hang on the gap, and on giving electrons and holes the same relaxation time.", "The undoped values hang on the gap, and the coefficient above all on the assumption that electrons and holes have the same relaxation time. At 600 K they hold only for a perfect crystal, since a real one's defects can outnumber so few carriers. At 300 K so few carriers cross the gap that they aren't given.", "The highest power factor is sought among the dopings of 10¹⁷ to 10²¹ per cm³ that give the coefficient the carriers' own sign, and leave the Fermi level within 0.5 eV of the gap. At 300 and 600 K it is still rising at one of those limits. At 300 and 600 K its coefficient is under 100 μV/K in size, so the carriers' own conduction of heat would leave a poor thermoelectric."]}, "run_times": {"this_property": ["r²SCAN+SOC single point with band energies, 12 runs (12 atoms, 60 k-points): from 14 s (bands at 8 k-points) to 61 s (bands at 40 k-points) on 16 vCPUs, summing to 6.7 min.", "Gaussian-process model of a hybrid's correction to the bands, 3 runs: 1 to 2 s each on 4 vCPUs (AMD EPYC), summing to 5 s.", "HSE06+SOC single point with band energies, 4 runs (12 atoms, 18 k-points, light settings): from 99 s to 1.9 min (both of those: bands at 6 k-points) on 32 vCPUs (Intel Xeon), summing to 7.1 min.", "r²SCAN+SOC single point with band energies, 8 runs (12 atoms, 60 k-points): from 76 s (bands at 79 k-points) to 1.8 min (bands at 78 k-points) on 16 vCPUs (Intel Xeon), summing to 12 min.", "BoltzTraP2, band interpolation and Boltzmann transport, 3 runs (12 atoms, 11 bands): from 19 s to 38 s (both of those: 1,040 irreducible k-points) on 4 vCPUs (AMD EPYC), summing to 86 s.", "BoltzTraP2, band interpolation and search for valleys (12 atoms, 11 bands, 416 irreducible k-points): 12 s on 4 vCPUs (AMD EPYC).", "Together these used 9.0 vCPU-hours."]}}